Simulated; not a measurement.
{"formula": "AuAlSn", "space_group": "P4/nmm", "property": "orbital make-up of the electronic states", "method": {"name": "r²SCAN, with Löwdin's projections of the states", "program": "our DFT code", "known_error": "In our tests on 61 crystals, our DFT code and VASP agreed within 0.05 eV on a centre and 1 point on a share nine times in ten, but another choice of orbitals often changes a share by 10 to 60% of itself, and typically moves a centre by 0.1 eV, or by 0.3 for an early metal's d and 0.7 for a metal's p."}, "notes": ["Our DFT code projects the states on free atoms' orbitals, made orthogonal by Löwdin's method, and our own script averages over energy, so counts and shares are approximate.", "A shell's centre is the mean energy of the middle 80% of its filled states, over all its element's atoms, and its marks are the means around their 10% and 90% points. Its count includes its share of the bonds, so a formally empty shell has one too.", "Energies are from the Fermi level, and states are counted down to −12 eV, or −17 for Al 3p, Sn 5s and Sn 5p. A shell may have gaps between its marks, so its centre is a mean and needn't be a level. Weight in a distant band can pull a mark far out, and the centre too.", "Densities of states are of both spins, and are converged to about 5%, except beside narrow peaks and in dips. Those at the Fermi level are averaged over about 0.1 eV, so beside a steep edge they take in its tail.", "The rest of the states lies in shells that aren't named, such as most elements' outer s, or in no orbital, as between the atoms. Most metals' empty p shells aren't projected on, so their neighbours' counts and shares take in part of that weight.", "These states are calculated without spin–orbit coupling, which would split Au 5d and Sn 5p.", "The remaining notes are on the crystal's structure and ground state.", "r²SCAN puts grey tin, the reference for Sn, about 0.1 eV per atom too far below white tin, the metal (against the real difference in Mehl et al., arXiv:2010.07168). So a metal's formation energy can be about 0.1 eV too high for each Sn atom, as our fit to measured intermetallics also finds, with a wide scatter. That changes its energy above the hull only where elemental Sn is a competing phase."], "structure": {"origin_choice": 2, "cell": {"a": 4.142, "c": 7.02}, "sites": [["Au", "2c", 0.25, 0.25, 0.2262], ["Al", "2a", 0.75, 0.25, 0], ["Sn", "2c", 0.25, 0.25, 0.6334]], "relaxed_in": "r²SCAN", "starting_structure": "a calculated one from the Alexandria database"}, "values": {"filled_shells": {"Au 5d": {"electrons_per_atom": 9.5, "centre_eV": -5.94, "lower_mark_eV": -7.1, "upper_mark_eV": -4.4}, "Al 3p": {"electrons_per_atom": 2.2, "centre_eV": -4.97, "lower_mark_eV": -9.2, "upper_mark_eV": -1.0}, "Sn 5s": {"electrons_per_atom": 1.7, "centre_eV": -6.71, "lower_mark_eV": -10.0, "upper_mark_eV": -1.9}, "Sn 5p": {"electrons_per_atom": 2.5, "centre_eV": -3.4, "lower_mark_eV": -8.0, "upper_mark_eV": -0.6}}, "states_at_the_fermi_level_per_eV_per_atom": 0.29, "mean_states_per_eV_per_atom_in_ranges_from_the_fermi_level": {"−1.5 to 0 eV": 0.35, "−0.3 to 0 eV": 0.33, "0 to 0.3 eV": 0.31, "0 to 1.5 eV": 0.34}, "shares_at_the_fermi_level_percent": {"Sn 5p": 40, "Al 3p": 21, "Au 5d": 9, "Sn 5s": 9, "the rest": 22}, "states_at_the_fermi_level_per_eV_per_atom_of_its_element": {"Au 5d": 0.08, "Al 3p": 0.18, "Sn 5s": 0.077, "Sn 5p": 0.35}}, "ground_state": {"method": "r²SCAN", "program": "our DFT code", "energy_above_hull_meV_per_atom": 110, "magnetic_order": "none"}, "notes_on_the_results": {"notes": ["Within 1.5 eV of the Fermi level the density of states, per eV and atom and averaged over about 0.1 eV, is highest (0.42) at +0.85 eV. Within 1.5 eV of the Fermi level it is lowest (0.29) at the Fermi level."]}, "run_times": {"this_property": ["Our DFT code, r²SCAN single point with density of states (6 atoms, 405 k-points, 2,560-point k-mesh for the density of states): 35 s on 4 vCPUs (Intel Xeon)."]}}